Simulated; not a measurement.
{"fragment": "PF3", "formula": "PF3", "covered_by": "N*, 6 in the cell, or 3.8 a nm²", "face": "Ru(0001)", "about": "Part of a network of reactions for the thermal atomic layer deposition of Ru on itself. The slab was cut from the crystal at rev-vdW-DF2's lattice (a = 2.711, c = 4.276 Å), and is 6.4 Å thick, with its lowest 50% of atoms held. In rev-vdW-DF2's tests of this slab with Cl, CO and an adatom, a finer k-mesh than the energies' moved an energy of adsorption by up to 0.01 eV (0.5%), a wider cell (where the site was the same) by 0.01 eV (0.6%), and more held layers by 0.07 eV (3.3%), where the percentages are of those energies' mean size.", "method": "Plane-wave PAW DFT in our DFT code. rev-vdW-DF2 made the structures and vibrations, from starts that learned potentials proposed, and r²SCAN+rVV10, optB88-vdW and RPBE are single points on those structures. optB88-vdW is close kin to rev-vdW-DF2, so their agreement shows little. RPBE has no dispersion, so it binds large fragments too weakly, to the slab and to each other. A star marks what is adsorbed. Energies are electronic, with no zero-point energy unless they say so. PET-MAD ran with D3 dispersion. The slab is Ru100, with its lowest 50 atoms held, in a cell of 1.59 nm² by 22.5 Å, with a dipole correction. Its k-mesh is 2×2 shifted for structures and 3×3 shifted for energies, which are extrapolated from a Gaussian smearing of 0.2 eV. Each energy had a search for lower electronic states. rev-vdW-DF2's also tested for a magnet, and the other methods have spin only where it found one. In a bond or a structure the slab's atoms are marked (s) and the layer's (l), and z is from the slab's highest atom under the layer alone. Atoms count as bonded within 1.22 times the sum of their covalent radii plus 0.1 Å, and hollows of different stacking aren't told apart. Wavenumbers are with the slab held still, so by the reduced mass the stretch of a bond to one of its atoms is too low, by up to about half where that atom is much the lighter. The layer is held still too, so the stretch of a heavy atom's bond to one of its light atoms can be several times too low. The layer's copies are spectators, and whatever the equation names is added to them. Every structure has that same count, which stay whole on the slab but are arranged anew, and its energy is taken against the layer alone, as its own search arranged it, which needn't be the lowest way. What is added can squeeze the spectators into the rest of a small cell, which can cost more than on a wide face at this coverage. Only a metal atom that is added, bare or in a complex, may bond to spectators, and not if one of its ligands is their like. Any other bond to one counts as another species, and so as another step. Whether such a layer would form, or last at a process's temperature, isn't tested here.", "the_layer_alone_in_rev-vdW-DF2": {"copies_by_their_bonds": {"N to 3 Ru": 6}}, "known_errors": ["Against 9 binding energies of H, O and small molecules on Ru, Rh and Ir, derived from measurements, the mean absolute error was 0.33 eV (29% of the mean size) in rev-vdW-DF2, 0.49 (43%) in r²SCAN+rVV10, 0.33 (29%) in optB88-vdW and 0.29 (25%) in RPBE. In rev-vdW-DF2, all of them were too strong. RPBE's error is mostly that of NH₃ and two alkanes, which it binds too weakly or not at all. In rev-vdW-DF2, 7 differences between them of over 0.2 eV (0.61 on average) were 25% off, and 100% had the right sign. So rev-vdW-DF2 missed our pass mark (0.2 eV and 25%, with differences under 50% off and 85% right in sign). Trends between faces are barely tested. No measured case had a halogen, a precursor or a large ligand, or was on Mo or a compound.", "That check is of clean faces. Among spectators only two values were checked, water's binding among O on Ru and CO's barrier to burning among O on Rh (with 0.44 of a layer, against the measured 0.5), and the mean absolute error was 0.18 eV (20% of the mean size) in rev-vdW-DF2, 0.33 (37%) in r²SCAN+rVV10, 0.18 (21%) in optB88-vdW and 0.27 (30%) in RPBE. These are too few for a pass.", "A lower arrangement may exist. A fragment that is no step's reactant has seldom had such a start.", "Of 161 random states and tops on covered faces, a search twice as long from another seed found one lower by over 0.1 eV for 29 (18%), by 1.12 eV at most, and only a higher one for 25. It found one for 1 of the 2 that had none.", "In 14 random cases with no spin in the narrower cells, VASP's r²SCAN+rVV10 gave the saddles' heights over their two ends within 0.008 eV of this program's on average (1.0% of their mean size), and 0.04 eV at worst."], "search": "The learned potential PET-MAD relaxed 56 starts, and then 32 changes to the lowest. Some were set aside, as it broke up (7 starts); it left the surface (1 start). Another learned potential relaxed the lowest again. DFT relaxed 4 of the proposed structures.", "reaction": "PF3(g) → PF3*", "its_energy_eV": {"covered": {"rev-vdW-DF2": -1.64, "r²SCAN+rVV10": -2.05, "optB88-vdW": -1.63, "RPBE": -0.97, "range": "1.08 eV, 69% of their mean size (0.42 eV without RPBE)", "signs": "agree"}, "clean": {"rev-vdW-DF2": -1.81, "r²SCAN+rVV10": -2.24, "optB88-vdW": -1.8, "RPBE": -1.21}}, "rise_from_the_clean_face_eV": {"rev-vdW-DF2": 0.17, "r²SCAN+rVV10": 0.19, "optB88-vdW": 0.17, "RPBE": 0.24, "range": "0.07 eV, 36% of their mean size (0.02 eV without RPBE)", "signs": "agree"}, "in_rev-vdW-DF2": {"bonded": "P to 1 Ru", "bonded_on_the_clean_face": "P to 1 Ru", "bonds_to_the_slab_Å": {"P2–Ru(s)": [2.22]}, "own_bonds_Å": {"F1–P2": 1.58, "P2–F3": 1.58, "P2–F4": 1.58}, "bader_charge_e": -0.03, "bader_charges_e": {"F1": -0.8, "P2": 2.37, "F3": -0.8, "F4": -0.8}, "work_function_eV": {"the_layer_alone": 5.57, "with_it": 5.63}, "wavenumbers_cm-1": "13 43 44 187 188 195 347 352 486 805 817 821", "to_the_nearest_spectators_Å": ["P2–N(l) 3.49", "F4–N(l) 3.53", "F3–N(l) 3.56"], "structure_Å": "F1 0.00 0.00 3.01; P2 -1.21 -0.68 2.25; F3 -1.21 -2.04 3.05; F4 -2.37 0.03 3.04; Ru(s) -1.24 -0.71 0.03; N(l) -4.03 -2.32 1.01; N(l) -4.01 2.41 1.01; N(l) 0.07 -4.66 1.00"}, "notes": ["Some of the clean face's values are from a cell of another width."], "run_times": ["a search for a fragment's layers with the learned potential PET-MAD (131 atoms): 2,166 s on 16 vCPUs (AMD EPYC).", "anneals by molecular dynamics, and relaxations with a learned potential, and not DFT (106 atoms): 131 s on one shared H100.", "relaxations with a learned potential, and not DFT, 2 runs (106 to 110 atoms): 1 s each on one shared H100.", "rev-vdW-DF2 relaxation of a slab in our DFT code, 8 runs (106 to 110 atoms): 86 to 835 s each on 16 vCPUs (AMD EPYC, Intel Xeon).", "rev-vdW-DF2 single point on a slab in our DFT code, with a search for lower electronic states, 3 runs (106 to 110 atoms): 53 to 1,041 s each on 16 vCPUs (AMD EPYC, Intel Xeon).", "a search for a fragment's poses with the learned potential PET-MAD (104 atoms): 638 s on 16 vCPUs (AMD EPYC).", "a search for a fragment's poses among spectators with the learned potential PET-MAD (110 atoms): 328 s on 16 vCPUs (AMD EPYC).", "r²SCAN+rVV10 single point on a slab in our DFT code, with a search for lower electronic states, 2 runs (106 to 110 atoms): 341 to 462 s each on 16 vCPUs (AMD EPYC, Intel Xeon).", "optB88-vdW single point on a slab in our DFT code, with a search for lower electronic states, 2 runs (106 to 110 atoms): 109 to 140 s each on 16 vCPUs (AMD EPYC).", "RPBE single point on a slab in our DFT code, with a search for lower electronic states, 2 runs (106 to 110 atoms): 151 to 179 s each on 16 vCPUs (Intel Xeon).", "rev-vdW-DF2 force constants of an adsorbate by finite differences in our DFT code (110 atoms): 1,460 s on 16 vCPUs (AMD EPYC)."]}